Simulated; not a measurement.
{"material": "amorphous P₁₃S₆₃Se₂₄", "family": "infrared chalcogenide glasses", "design": {"base": "S", "second": "P", "second_percent": 13, "third": "Se", "third_percent": 24, "fourth": null, "fourth_percent": 0}, "nominal_atomic_percent": {"P": 13.0, "S": 63.0, "Se": 24.0}, "method": "One cell of this glass, which learned potentials quenched from the melt and DFT then relaxed. One cell's values scatter about the glass's. The melts were cooled under a load, which was chosen to bring six trial glasses near their measured densities. So fast a quench leaves more disorder than a real glass has, and the composition may really crystallise or unmix. VASP then calculated the cells in r²SCAN+rVV10 at one k-point, without spin. A cell counts as relaxed if no force is over 0.15 eV/Å. A learned potential proposes how the ions follow a strain or a field, and directions in which it slides are pinned. That can leave one cell's modulus a fifth too high. The moduli are Voigt's averages, an upper bound. Neighbours are counted within 0.4 Å of the sum of their covalent radii but not across four-membered rings, and their means are over the atoms. The mean bond length averages each kind of bond's median. The formation energy is from the elements' crystals and molecules, whose runs had their own cutoff and k-meshes, with no correction. The electrons' responses are plain r²SCAN's. The spectrum is of independent electrons on a finer mesh, with the empty bands raised by HSE06's shift. Tauc's line is fitted where α is 100,000 to 400,000 per cm. The index is at 1550 nm, from that spectrum alone. The index leaves out the defects' absorption, below the Tauc gap or under 0.25 eV in r²SCAN. A nearly gapless cell's index can be a fifth from the others'.", "check_against_measurements": {"summary": "Against measurements on chalcogenide films and glasses, this method's mean error, and its root-mean-square error in a change, were: density 3% low and 4% (32 cases, and 1 with no value); Young's modulus 14% low and 20% (32 cases); index 7% high and 11% (18 cases); dielectric constant κ 4% high and 24% (8 cases, and 2 with no value); Tauc gap 22% low and 29% (27 cases). Over amorphous materials of all sorts, they were 1% high and 2% for 50 bond lengths, and 1% high and 13% for 53 coordination numbers. Between like materials the Tauc gap did no better than predicting no change. There were too few cases to judge dielectric constant κ. No formation energy or thermal conductivity was compared.", "properties": {"density": {"bar": "met", "least_change_taken_as_resolved": "10%"}, "Young's modulus": {"bar": "missed, with an error in a change of 20%, against a bar of 13% and 44% for predicting no change", "least_change_taken_as_resolved": "22%"}, "refractive index": {"bar": "missed, with an error in a change of 11%, against a bar of 3.5% and 22% for predicting no change", "least_change_taken_as_resolved": "13%"}, "mean bond length": {"bar": "missed, with an error in a change of 2.7% among films, against a bar of 2% and 22% for predicting no change", "least_change_taken_as_resolved": "4%"}, "mean coordination number": {"bar": "missed, with an error in a change of 13% (15% among films), against a bar of 10% and 69% for predicting no change", "least_change_taken_as_resolved": "17%"}}, "failed": {"Tauc gap, between like materials": "an error in a change of 29%, against a bar of 9% and 24% for predicting no change"}}, "atoms_in_the_cell": {"P": 14, "S": 64, "Se": 24}, "density_g_per_cm3": 2.493, "youngs_modulus_gpa": 9.194, "mean_coordination": 2.137, "mean_bond_length_angstrom": 2.152, "formation_energy_ev_per_atom": 0.014, "bulk_modulus_gpa": 8.32, "shear_modulus_gpa": 3.494, "failures": [], "structure_from_the_learned_potential": {"cubic_cell_side_angstrom": 14.252, "positions_angstrom": {"P": [[5.494, 7.835, 8.251], [10.873, 9.186, 8.657], [1.177, 1.135, 13.532], [13.964, 2.007, 3.733], [3.144, 2.87, 5.009], [5.119, 2.435, 9.461], [13.924, 7.396, 0.752], [11.791, 3.302, 1.51], [6.256, 3.655, 5.218], [7.241, 6.124, 0.455], [2.512, 8.531, 9.638], [1.855, 6.966, 12.655], [11.756, 6.169, 7.487], [5.862, 11.694, 3.138]], "S": [[10.885, 8.255, 2.761], [12.403, 13.446, 9.299], [0.642, 8.54, 9.297], [13.172, 3.442, 11.46], [6.262, 4.233, 0.098], [0.078, 12.608, 1.06], [3.634, 12.799, 6.129], [5.648, 10.604, 12.517], [10.701, 13.518, 1.076], [14.244, 0.258, 11.997], [2.895, 1.506, 3.435], [4.012, 13.668, 9.433], [8.913, 12.652, 4.102], [5.462, 9.528, 9.585], [0.207, 5.55, 1.681], [1.572, 8.19, 0.099], [4.004, 4.227, 9.816], [9.92, 13.398, 12.038], [10.572, 5.334, 6.221], [3.285, 1.299, 9.202], [6.548, 6.262, 9.177], [13.471, 4.224, 0.468], [9.207, 0.659, 10.893], [8.172, 1.908, 7.072], [4.925, 2.112, 5.831], [3.218, 8.246, 11.643], [7.737, 2.833, 0.236], [4.992, 5.356, 5.386], [6.353, 8.148, 6.562], [12.618, 7.633, 3.799], [5.398, 5.471, 10.661], [3.696, 4.649, 3.963], [13.169, 3.809, 4.487], [11.515, 4.305, 3.289], [5.608, 11.706, 14.167], [1.696, 3.007, 6.268], [8.417, 9.7, 10.769], [5.489, 13.513, 2.635], [9.585, 9.161, 13.856], [7.076, 3.392, 3.488], [3.587, 10.302, 9.223], [7.674, 11.119, 11.884], [1.406, 2.536, 2.484], [9.57, 8.299, 12.11], [0.262, 6.281, 11.874], [4.228, 10.438, 3.689], [13.683, 5.4, 7.584], [0.002, 2.993, 9.827], [12.205, 8.216, 7.243], [9.509, 1.501, 5.579], [6.394, 7.436, 13.567], [9.499, 7.56, 8.994], [7.543, 3.87, 6.858], [2.503, 3.947, 13.975], [9.391, 8.252, 4.105], [2.385, 2.522, 12.394], [0.944, 12.8, 3.005], [11.14, 13.41, 7.715], [3.408, 5.55, 13.208], [0.835, 11.984, 7.787], [3.453, 7.233, 8.255], [12.548, 1.487, 2.284], [9.664, 10.266, 7.262], [6.903, 6.875, 2.391]], "Se": [[12.419, 1.454, 12.236], [13.591, 11.566, 9.365], [1.761, 11.913, 14.175], [8.947, 13.682, 14.062], [13.051, 3.295, 7.996], [12.854, 11.071, 5.097], [9.503, 5.587, 0.244], [14.096, 8.737, 2.654], [5.202, 13.292, 7.599], [9.377, 12.182, 8.302], [7.054, 0.075, 10.608], [13.552, 13.207, 4.347], [7.253, 11.462, 4.948], [0.579, 10.499, 6.194], [2.926, 13.913, 13.551], [6.691, 10.424, 1.474], [5.798, 1.8, 11.559], [10.997, 6.111, 9.661], [10.924, 11.398, 1.703], [8.296, 0.53, 3.985], [11.564, 10.354, 13.986], [9.15, 3.777, 13.059], [4.117, 10.64, 5.867], [8.425, 6.236, 3.871]]}}, "structure_relaxed_by_dft": {"cubic_cell_side_angstrom": 14.289, "positions_angstrom": {"P": [[5.374, 7.739, 8.428], [11.007, 9.218, 8.703], [1.372, 0.813, 13.576], [13.814, 1.913, 4.19], [2.991, 2.983, 5.139], [5.109, 2.481, 9.504], [13.602, 7.121, 0.733], [11.544, 3.075, 1.99], [6.081, 3.847, 5.026], [7.369, 6.097, 0.199], [2.413, 8.584, 9.821], [1.691, 6.859, 12.706], [11.738, 6.117, 7.803], [6.004, 11.689, 3.336]], "S": [[10.402, 8.899, 3.169], [12.438, 13.844, 9.202], [0.557, 8.752, 9.438], [13.226, 3.435, 11.847], [6.514, 4.16, 14.14], [0.661, 11.695, 0.223], [3.671, 12.659, 6.151], [5.617, 10.725, 12.787], [10.821, 13.886, 0.8], [14.094, 0.18, 12.237], [2.664, 1.44, 3.761], [4.252, 13.707, 9.347], [9.027, 12.886, 4.058], [5.396, 9.438, 9.758], [14.088, 5.453, 1.959], [1.233, 7.937, 0.173], [3.892, 4.201, 9.893], [9.983, 13.396, 11.849], [10.511, 5.23, 6.618], [3.345, 1.243, 9.263], [6.452, 6.233, 9.427], [13.286, 3.871, 0.906], [9.415, 0.816, 10.893], [8.03, 2.256, 6.985], [4.849, 2.377, 5.928], [3.063, 8.264, 11.841], [8.036, 2.842, 0.154], [4.762, 5.53, 5.07], [6.234, 7.952, 6.717], [12.19, 7.943, 3.834], [5.205, 5.456, 10.85], [3.418, 4.623, 3.824], [13.081, 3.782, 4.826], [11.364, 4.217, 3.674], [5.707, 11.892, 0.095], [1.67, 3.24, 6.505], [8.323, 9.941, 10.813], [5.308, 13.436, 2.895], [9.67, 9.617, 13.867], [6.794, 3.372, 3.297], [3.571, 10.294, 9.383], [7.469, 11.366, 11.847], [1.11, 2.35, 2.772], [9.513, 8.649, 12.186], [0.223, 6.204, 11.696], [4.627, 10.189, 3.872], [13.642, 5.309, 7.986], [14.218, 2.884, 10.192], [12.225, 8.095, 7.276], [9.419, 1.718, 5.604], [6.418, 7.312, 13.321], [9.49, 7.749, 9.062], [7.462, 4.217, 6.563], [2.176, 3.89, 14.138], [9.03, 8.146, 4.41], [2.378, 2.422, 12.597], [1.822, 11.073, 1.839], [11.236, 13.594, 7.58], [3.208, 5.448, 13.427], [0.923, 12.165, 7.913], [3.322, 7.211, 8.447], [12.288, 1.29, 2.913], [9.997, 10.351, 7.198], [6.964, 6.902, 2.088]], "Se": [[12.453, 1.503, 12.804], [13.657, 12.01, 9.453], [1.94, 11.654, 12.769], [9.068, 13.492, 13.882], [13.033, 3.183, 8.35], [13.858, 12.11, 4.516], [9.657, 5.71, 0.065], [13.677, 8.711, 2.491], [5.308, 13.435, 7.42], [9.565, 12.28, 8.192], [7.303, 0.32, 10.319], [1.546, 12.651, 3.323], [7.505, 11.643, 5.068], [0.317, 10.783, 6.286], [3.058, 13.765, 12.797], [6.996, 10.697, 1.587], [5.932, 1.794, 11.526], [10.937, 6.349, 9.951], [11.545, 11.845, 1.439], [8.299, 0.675, 3.968], [11.733, 10.688, 13.761], [9.492, 3.745, 13.048], [4.238, 10.522, 6.037], [8.312, 6.143, 3.684]]}}, "run_times": ["melt and quench on a learned NEP in LAMMPS, and an anneal on PET-MAD-S 1.6, 6 runs (98 to 105 atoms): 1,121 to 1,581 s each on 4 vCPUs (AMD EPYC).", "r²SCAN+rVV10 relaxation in VASP, 6 runs (98 to 105 atoms): 904 to 3,786 s each on 16 vCPUs (AMD EPYC, Intel Xeon).", "r²SCAN response to a field in VASP, with no result, 2 runs: 90 to 100 s each on 16 vCPUs (AMD EPYC).", "r²SCAN+rVV10 elastic constants in VASP, 6 runs (98 to 105 atoms): 814 to 1,979 s each on 16 vCPUs (AMD EPYC, Intel Xeon).", "HSE06 levels in VASP, 4 runs (98 to 105 atoms): 146 to 296 s each on 16 vCPUs (AMD EPYC, Intel Xeon).", "r²SCAN optical spectrum in VASP, 4 runs (98 to 105 atoms): 468 to 715 s each on 16 vCPUs (Intel Xeon).", "r²SCAN response to a field in VASP, 2 runs (98 atoms): 2,153 to 2,815 s each on 16 vCPUs (AMD EPYC).", "r²SCAN+rVV10 force constants in VASP, 2 runs (98 atoms): 542 to 834 s each on 16 vCPUs (AMD EPYC)."]}